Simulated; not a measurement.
{"formula": "HfTaNb6", "space_group": "Amm2", "property": "optical response and colour of a metal", "method": {"name": "r²SCAN", "program": "dft", "known_error": "In our tests on 21 metals, its reflectance near 633 nm missed the measured one by 4 percentage points in the median, but by 19 to 28 in copper, TiN and AuAl₂, and in an earlier test by 38 in VN."}, "notes": ["The spectrum is that of independent particles, without local fields or spin–orbit coupling. The free electrons' damping isn't calculated, but taken as 0.1 eV. The transitions between bands are smeared by 0.1 eV, and their lifetimes, which would smooth peaks and dips, are left out.", "A reflectance is a flat surface's at normal incidence, and the colour is that of its mirror reflection in daylight. They and ε are means over polarisations. The film is free-standing and has that mean ε, and the sunlight is AM1.5G. The sphere is far smaller than the wavelength, and a value for a range is a mean over photon energy.", "The lowest plasmon is taken as the first energy at which ε₁ rises through zero with an ε₂ under 2, or under 5 if that zero is sharp. The strongest peak of energy loss can lie far higher. Over 8 eV ε₁ often grazes zero, so the plasmon can be many eV wide, and another zero could have counted. Its energy hasn't been tested against measurement."], "values": {"unscreened_plasma_energy_of_free_electrons_eV": 5.99, "least_unscreened_plasma_energy_over_polarisations_eV": 5.59, "polarisation_of_plasmon_and_onset": "along b", "lowest_plasmon_eV": 10.74, "interband_onset_eV": null, "reflectance_percent": {"450 nm": 51, "550 nm": 49, "633 nm": 59, "650 nm": 62}, "permittivity_at_633_nm": {"ε1": -6.6, "ε2": 13}, "interband_ε2": {"0.5 eV": 153, "0.75 eV": 61, "1 eV": 27, "1.25 eV": 20, "1.5 eV": 17, "2 eV": 12, "3 eV": 17, "5 eV": 18}, "plasmonic_quality_−ε1/ε2_at_633_nm": 0.52, "colour_CIELAB": {"L*": 77, "a*": 6, "b*": 0, "C*": 6}, "sunlight_absorbed_by_an_opaque_piece_percent": 31, "daylight_through_a_10_nm_film_percent": 30, "width_of_hyperbolic_range_eV": 0.0, "absorption_of_a_small_sphere_in_water_um2_per_um3": {"400 to 700 nm": 16, "700 to 1350 nm": 3.4}, "mean_interband_ε2_from_800_to_2500_nm": 45}, "structure": {"cell": {"a": 4.627, "b": 6.722, "c": 9.512}, "sites": [["Hf", "2a", 0, 0, 0], ["Ta", "2b", 0.5, 0, 0.2344], ["Nb", "2a", 0, 0, 0.4899], ["Nb", "2b", 0.5, 0, 0.7492], ["Nb", "4d", 0, 0.2448, 0.7438], ["Nb", "4e", 0.5, 0.2334, 0.4927]], "relaxed_in": "r²SCAN", "starting_structure": "a calculated one from the Alexandria database"}, "ground_state": {"method": "r²SCAN", "program": "dft", "energy_above_hull_meV_per_atom": 38, "magnetic_order": "none"}, "notes_on_the_results": {"notes": ["The free electrons' plasma energy is 5.99 eV (5.8 along a, 6.6 along b and 5.6 along c). The plasmon is given for light polarised along b, where the crystal conducts best. That polarisation's ε₁ first rises through zero at 2.17 eV, but with an ε₂ of 14 that is too damped to count as a plasmon. The lowest zero that is sharp, or has little loss, is the plasmon at 10.74 eV.", "Up to 8 eV, the mean ε₂ of the transitions between bands has local peaks of 18 at 2.8 eV and 20 at 4.8 eV. For light polarised along b, the ε₂ of the transitions between bands is already over 1 at 0.3 eV, the lowest energy that is looked at, so no onset is given. A clear window, in which it stays under 1 just above the plasmon, is looked for only where the plasmon lies under 5 eV.", "At 633 nm, depending on the polarisation, it reflects 60% along a, 55% along b and 63% along c, a contrast of 9 points by the unrounded values.", "The absorption of a small sphere of it in water has no strong, clear peak between 0.5 and 5 eV. The sphere's plasmon needs ε₁ near −3.5 and a small ε₂.", "From 2.74 eV to 3.09 eV, ε₁ is negative for one polarisation and positive for another, and that is the widest of several such stretches. But to count as hyperbolic it has to be larger in size than ε₂ in both, and no such range is 0.05 eV wide. Within that stretch it comes nearest at 3.01 eV, where ε is −0.71 + 18i along a, 0.79 + 19i along b and −0.20 + 16i along c."]}, "run_times": {"this_property": ["r²SCAN single point with independent-particle optics (8 atoms, 420 k-points, 210-point k-mesh for the optics, 146 bands, k·p interpolation between the k-points): 1.9 min on 4 vCPUs (AMD EPYC)."]}}